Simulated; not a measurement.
{"series": "The coherent twin boundary on (1 1 1) in diamond-cubic C, by biaxial strain", "what_changes": "the biaxial strain", "about": "These values are gathered from the members' own records, and the series may have further members that aren't given here. A pair of members is compared in the methods that have both. The methods disagree on it if two put it in opposite orders, each by more than any stated margin, and it's otherwise too close to tell if one is within that margin. Signs are counted likewise. A percentage is null where the mean size is within the margin. Agreement between methods doesn't show that they're right.", "quantities": [{"quantity": "the fault's energy, in mJ/m²", "methods_and_checks": [{"for": ["−2% of biaxial strain", "+2% of biaxial strain"], "about": "r²SCAN relaxed a member in the DFT code, with plane waves and PAW, and any other functional is a single point on that structure, scaled to its own volume but for HSE06 and TASK. The strain lies in the fault's plane, and the crystal is free along the normal. Against measured intrinsic, I2 and single Shockley faults in 20 semiconductors, the median error was 10% (6 mJ/m²) in r²SCAN, 11% in HSE06, 18% in PBEsol and 29% in LDA. r²SCAN missed by a factor of 1.7 to 4.6 in ZnO, where it was low, and in GaN, InN, BeO, ZnS and ZnSe, where it was high. Other stackings' energies weren't checked. The effect of strain or of carriers hasn't been checked against measurements."}, {"for": ["none"], "about": "r²SCAN relaxed a member in the DFT code, with plane waves and PAW, and any other functional is a single point on that structure, scaled to its own volume but for HSE06 and TASK. Against measured intrinsic, I2 and single Shockley faults in 20 semiconductors, the median error was 10% (6 mJ/m²) in r²SCAN, 11% in HSE06, 18% in PBEsol and 29% in LDA. r²SCAN missed by a factor of 1.7 to 4.6 in ZnO, where it was low, and in GaN, InN, BeO, ZnS and ZnSe, where it was high. Other stackings' energies weren't checked."}], "members": [{"member": "−2% of biaxial strain", "r2SCAN": 60.3, "HSE06": 73.0, "PBEsol": 37.0, "LDA": 45.1}, {"member": "none", "r2SCAN": 122.0, "HSE06": 134.0, "PBEsol": 98.2, "LDA": 108.0}, {"member": "+2% of biaxial strain", "r2SCAN": 182.0, "HSE06": 193.0, "PBEsol": 157.0, "LDA": 169.0}], "agreement": {"margin": 2.0, "all methods": {"on_each_member's_sign": {"agree": 3, "disagree": 0}, "on_each_pair's_order": {"agree": 3, "disagree": 0}}, "HSE06 against r2SCAN": {"on_each_member's_sign": {"agree": 3, "disagree": 0}, "on_each_pair's_order": {"agree": 3, "disagree": 0}, "mean_difference": 11.9, "mean_absolute_difference_as_percent_of_the_mean_size": 9.8, "mean_absolute_difference_in_changes_between_members_as_percent_of_their_mean_size": 1.4}, "PBEsol against r2SCAN": {"on_each_member's_sign": {"agree": 3, "disagree": 0}, "on_each_pair's_order": {"agree": 3, "disagree": 0}, "mean_difference": -24.0, "mean_absolute_difference_as_percent_of_the_mean_size": 19.8, "mean_absolute_difference_in_changes_between_members_as_percent_of_their_mean_size": 1.4}, "LDA against r2SCAN": {"on_each_member's_sign": {"agree": 3, "disagree": 0}, "on_each_pair's_order": {"agree": 3, "disagree": 0}, "mean_difference": -14.1, "mean_absolute_difference_as_percent_of_the_mean_size": 11.6, "mean_absolute_difference_in_changes_between_members_as_percent_of_their_mean_size": 1.8}}}, {"quantity": "the narrowing of the gap in the repeated cell, in eV", "methods_and_checks": [{"for": ["−2% of biaxial strain", "+2% of biaxial strain"], "about": "Repeating the fault confines an edge that it doesn't bind, which lessens a narrowing or makes it negative. A lone fault has no such part. r²SCAN relaxed a member in the DFT code, with plane waves and PAW, and any other functional is a single point on that structure, scaled to its own volume but for HSE06 and TASK. Against 12 measured falls of an exciton's energy at stacking faults, HSE06's narrowing had a median error of 23% (0.03 eV). It was within 15% for six of seven faults in 4H-SiC and 78% too large for the (4,1) fault, and 31 to 52% too small in GaN, ZnO and GaAs. Other boundaries' levels weren't checked. Cells half as long again moved five narrowings by 0.02 eV (14%) on average, and more than doubled 3C-SiC's, which is polar. The effect of strain or of carriers hasn't been checked against measurements."}, {"for": ["none"], "about": "Repeating the fault confines an edge that it doesn't bind, which lessens a narrowing or makes it negative. A lone fault has no such part. r²SCAN relaxed a member in the DFT code, with plane waves and PAW, and any other functional is a single point on that structure, scaled to its own volume but for HSE06 and TASK. Against 12 measured falls of an exciton's energy at stacking faults, HSE06's narrowing had a median error of 23% (0.03 eV). It was within 15% for six of seven faults in 4H-SiC and 78% too large for the (4,1) fault, and 31 to 52% too small in GaN, ZnO and GaAs. Other boundaries' levels weren't checked. Cells half as long again moved five narrowings by 0.02 eV (14%) on average, and more than doubled 3C-SiC's, which is polar."}], "members": [{"member": "−2% of biaxial strain", "HSE06": -0.04, "r2SCAN": -0.039, "TASK": -0.041}, {"member": "none", "HSE06": -0.032, "r2SCAN": -0.031, "TASK": -0.034}, {"member": "+2% of biaxial strain", "HSE06": -0.019, "r2SCAN": -0.021, "TASK": -0.028}], "agreement": {"margin": 0.01, "all methods": {"on_each_member's_sign": {"agree": 3, "disagree": 0}, "on_each_pair's_order": {"agree": 1, "disagree": 0, "too_close_to_tell": 2}}, "r2SCAN against HSE06": {"on_each_member's_sign": {"agree": 3, "disagree": 0}, "on_each_pair's_order": {"agree": 1, "disagree": 0, "too_close_to_tell": 2}, "mean_difference": 0.0, "mean_absolute_difference_as_percent_of_the_mean_size": 4.4, "mean_absolute_difference_in_changes_between_members_as_percent_of_their_mean_size": 14.3}, "TASK against HSE06": {"on_each_member's_sign": {"agree": 3, "disagree": 0}, "on_each_pair's_order": {"agree": 1, "disagree": 0, "too_close_to_tell": 2}, "mean_difference": -0.004, "mean_absolute_difference_as_percent_of_the_mean_size": 13.2, "mean_absolute_difference_in_changes_between_members_as_percent_of_their_mean_size": 38.1}}}]}